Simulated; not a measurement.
{"formula": "YCu4Au8", "space_group": "I4/mmm", "property": "relaxed structure and formation energy", "method": {"name": "r²SCAN", "program": "dft", "known_error": "On alloys and other crystals with few anions or none in our tests, it missed measured formation enthalpies by 0.05 eV per atom and volumes by 1.5% on average. Its competing phases and elements may have used any of our builds. Put on one zero, their energies agreed within 0.13 meV per atom in nine of ten, but about one magnetic run in fifty ended in another state."}, "notes": ["A learned potential took the relaxation's first steps, and DFT finished it. No distortion of lower symmetry was looked for, except any that an order of spins or orbitals brings, so the crystal may be unstable against one.", "The values with spin–orbit coupling rest on a further run, with no atom moved. All the others leave it out.", "The hull is built from a list of measured and predicted phases of these elements, in the same method. Most of those were relaxed by a learned potential and then loosely by DFT, which in a few left the potential's cell as it was.", "In our tests the cohesive energies of 22 transition metals missed by 0.4 eV per atom on average, and a compound carries its elements' errors in proportion.", "The states at the Fermi level are averaged over about 0.1 eV.", "A label such as Au1 counts that element's sites, in the structure's order.", "The formation energy is relative to hcp Y (ferromagnetic in r²SCAN, unlike the real metal; the moments lower that metal by about 40 meV per Y atom), fcc Cu and fcc Au.", "Our list of phases has no other structure of this formula, so none was compared."], "values": {"formation_energy_eV_per_atom": -0.275, "energy_above_hull_meV_per_atom": 0, "cohesive_energy_eV_per_atom": 3.9, "band_gap_eV": 0.0, "states_at_fermi_level_per_eV_per_atom": 0.29, "unenhanced_sommerfeld_coefficient_mJ_per_K2_per_mol_of_atoms": 0.69, "density_g_per_cm3": 14.74, "volume_Å3_per_atom": 16.63, "magnetic_order": "none", "formation_energy_with_spin_orbit_eV_per_atom": -0.284, "band_gap_with_spin_orbit_eV": 0.0, "states_at_fermi_level_with_spin_orbit_per_eV_per_atom": 0.3, "dimensions_of_bonding": 3, "is_polar": false, "nearest_neighbours_Å": {"Cu–Cu": 2.62, "Cu–Au": 2.64, "Y–Au": 3.05}, "neighbours": {"Y": "12 Au (4 at 3.05 and 8 at 3.29 Å) and 8 Cu at 3.47 Å", "Cu": "2 Cu at 2.62 Å, 8 Au (4 at 2.64 and 4 at 2.73 Å) and 2 Y at 3.47 Å [icosahedron]", "Au1": "4 Cu at 2.73 Å, 9 Au (5 at 2.83 to 2.99 and 4 at 3.37 Å) and 1 Y at 3.05 Å", "Au2": "4 Cu at 2.64 Å, 6 Au (2 at 2.81, 2 at 2.83 and 2 at 2.96 Å) and 2 Y at 3.29 Å [distorted icosahedron]"}, "lowest_mixture_of_other_formulas": [{"formula": "CuAu", "space_group": "P4/mmm", "share_of_atoms": 0.615, "formation_energy_eV_per_atom": -0.055, "structure_is_from": "the Materials Project"}, {"formula": "YAu4", "space_group": "I4/m", "share_of_atoms": 0.385, "formation_energy_eV_per_atom": -0.62, "structure_is_by_analogy": true}], "energy_above_that_mixture_meV_per_atom": -3}, "structure": {"cell": {"a": 9.082, "c": 5.243}, "sites": [["Y", "2a", 0, 0, 0], ["Cu", "8f", 0.25, 0.25, 0.25], ["Au", "8i", 0.3356, 0, 0], ["Au", "8j", 0.2813, 0.5, 0]], "relaxed_in": "r²SCAN", "before_relaxation": {"source": "a calculated one from the Alexandria database", "space_group": "I4/mmm", "cell": {"a": 9.192, "c": 5.302}, "sites": [["Y", "2a", 0, 0, 0], ["Cu", "8f", 0.25, 0.25, 0.25], ["Au", "8i", 0.336, 0, 0], ["Au", "8j", 0.2816, 0.5, 0]]}}, "notes_on_the_results": {"notes": ["The relaxed crystal is itself among the listed phases, one from Alexandria.", "No lower state came from starting with parallel spins."]}, "run_times": {"relaxation_and_ground_state": ["The learned potential PET-MAD, first guess at the structure, which DFT may not use (13 atoms): 10 s on 4 vCPUs (Intel Xeon).", "r²SCAN single point, 5 runs (13 atoms): from 14 s (45 k-points, spin-polarised) to 27 s (160 k-points, spin-polarised, light settings) on 4 vCPUs, summing to 88 s.", "r²SCAN relaxation (13 atoms, 160 k-points, 6 steps): 13 s on 16 vCPUs (AMD EPYC).", "r²SCAN single point with band energies (13 atoms, 256 k-points, bands at 140 k-points): 16 s on 16 vCPUs (AMD EPYC).", "r²SCAN single point with density of states (13 atoms, 6×6×6 k-mesh, 12×12×12 k-mesh for the density of states): 18 s on 16 vCPUs (AMD EPYC).", "r²SCAN+SOC single point with density of states (13 atoms, 6×6×6 k-mesh, 12×12×12 k-mesh for the density of states): 54 s on 16 vCPUs (AMD EPYC).", "Together these used 33 vCPU-minutes."]}}